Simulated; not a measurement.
{"formula": "LiSr3SbO6", "space_group": "R-3c", "property": "orbital make-up of the electronic states", "method": {"name": "r²SCAN, with Löwdin's projections of the states", "program": "our DFT code", "known_error": "In our tests on 61 crystals, our DFT code and VASP agreed within 0.05 eV on a centre and 1 point on a share nine times in ten, but another choice of orbitals often changes a share by 10 to 60% of itself, and typically moves a centre by 0.1 eV, or by 0.3 for an early metal's d and 0.7 for a metal's p."}, "notes": ["Our DFT code projects the states on free atoms' orbitals, made orthogonal by Löwdin's method, and our own script averages over energy, so counts and shares are approximate.", "A shell's centre is the mean energy of the middle 80% of its filled states, over all its element's atoms, and its marks are the means around their 10% and 90% points. Its count includes its share of the bonds, so a formally empty shell has one too.", "What a shell has below the lowest energy that is counted, as in the 2s bands of N, O and F, is left out, so its count can be short.", "Energies are from the valence-band top, and states are counted down to −12 eV, or −17 for Sb 5s. A shell may have gaps between its marks, so its centre is a mean and needn't be a level. Weight in a distant band can pull a mark far out, and the centre too.", "The shares of the highest filled and the lowest empty state are means over any states that are degenerate with them. Those within 0.3 eV can differ, since a flatter band nearby can outweigh that state.", "The empty d shell of Sr is projected on for the shares, and not for the counts.", "The d shell of Sr is wide enough to take in part of the neighbours' states, so its weight in the filled states can be too high.", "These states are calculated without spin–orbit coupling, which would split Sb 5p.", "The remaining notes are on the crystal's structure and ground state.", "The gap in r²SCAN is typically 20 to 30% too narrow, by our tests."], "caution": "Some of these results are doubtful; see the notes after them.", "values": {"filled_shells": {"Sb 5s": {"electrons_per_atom": 0.7, "centre_eV": -6.98, "lower_mark_eV": -8.3, "upper_mark_eV": -6.9}, "Sb 5p": {"electrons_per_atom": 1.1, "centre_eV": -3.76, "lower_mark_eV": -3.9, "upper_mark_eV": -3.6}, "O 2p": {"electrons_per_atom": 5.2, "centre_eV": -1.52, "lower_mark_eV": -3.8, "upper_mark_eV": -0.4}}, "shares_within_0.3_eV_of_the_valence_band_top_percent": {"O 2p": 96, "Sr 4d": 2, "the rest": 2}, "shares_within_0.3_eV_of_the_conduction_band_bottom_percent": {"Sb 5s": 15, "O 2p": 13, "Sr 4d": 9, "the rest": 62}, "shares_of_the_highest_filled_state_percent": {"O 2p": 97, "Sr 4d": 1, "the rest": 2}, "shares_of_the_lowest_empty_state_percent": {"Sb 5s": 14, "O 2p": 10, "Sr 4d": 8, "the rest": 67}}, "structure": {"cell": {"a": 9.785, "c": 11.204}, "sites": [["Li", "6a", 0, 0, 0.25], ["Sr", "18e", 0.3517, 0, 0.25], ["Sb", "6b", 0, 0, 0], ["O", "36f", 0.0236, 0.1757, 0.3953]], "relaxed_in": "r²SCAN", "starting_structure": "a calculated one from the Materials Project"}, "ground_state": {"method": "r²SCAN", "program": "our DFT code", "energy_above_hull_meV_per_atom": 0, "magnetic_order": "none"}, "notes_on_the_results": {"notes": ["The rest of the states lies in shells that aren't named, such as most elements' outer s, or in no orbital, as between the atoms. At the conduction-band bottom it is so large that the named shells are a poor description. Most metals' empty p shells aren't projected on, so their neighbours' counts and shares take in part of that weight."]}, "run_times": {"this_property": ["Our DFT code, r²SCAN single point with density of states, 2 runs (22 atoms, 4×4×4 k-mesh, 8×8×8 k-mesh for the density of states): 17 to 20 s each on 16 vCPUs (AMD EPYC).", "Of these, the runs added for the analysis of the shells (methods run: r²SCAN) used 5.3 vCPU-minutes.", "Of these, the runs added for the analysis of the band edges (methods run: r²SCAN) used 4.5 vCPU-minutes.", "A calculation may also rest on runs that weren't added for it."]}}